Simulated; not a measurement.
{"formula": "Ag6S2F3", "space_group": "P-1", "property": "orbital make-up of the electronic states", "method": {"name": "r²SCAN, with Löwdin's projections of the states", "program": "our DFT code", "known_error": "In our tests on 61 crystals, our DFT code and VASP agreed within 0.05 eV on a centre and 1 point on a share nine times in ten, but another choice of orbitals often changes a share by 10 to 60% of itself, and typically moves a centre by 0.1 eV, or by 0.3 for an early metal's d and 0.7 for a metal's p."}, "notes": ["Our DFT code projects the states on free atoms' orbitals, made orthogonal by Löwdin's method, and our own script averages over energy, so counts and shares are approximate.", "A shell's centre is the mean energy of the middle 80% of its filled states, over all its element's atoms, and its marks are the means around their 10% and 90% points. Its count includes its share of the bonds, so a formally empty shell has one too.", "What a shell has below the lowest energy that is counted, as in the 2s bands of N, O and F, is left out, so its count can be short.", "Energies are from the Fermi level, and states are counted down to −12 eV. A shell may have gaps between its marks, so its centre is a mean and needn't be a level. Weight in a distant band can pull a mark far out, and the centre too.", "Densities of states are of both spins, and are converged to about 5%, except beside narrow peaks and in dips. Those at the Fermi level are averaged over about 0.1 eV, so beside a steep edge they take in its tail.", "The rest of the states lies in shells that aren't named, such as most elements' outer s, or in no orbital, as between the atoms. Most metals' empty p shells aren't projected on, so their neighbours' counts and shares take in part of that weight."], "values": {"filled_shells": {"Ag 4d": {"electrons_per_atom": 9.8, "centre_eV": -3.16, "lower_mark_eV": -4.9, "upper_mark_eV": -1.7}, "S 3p": {"electrons_per_atom": 4.8, "centre_eV": -3.38, "lower_mark_eV": -5.9, "upper_mark_eV": -0.5}, "F 2p": {"electrons_per_atom": 5.7, "centre_eV": -3.67, "lower_mark_eV": -5.3, "upper_mark_eV": -1.7}}, "states_at_the_fermi_level_per_eV_per_atom": 0.35, "mean_states_per_eV_per_atom_in_ranges_from_the_fermi_level": {"−1.5 to 0 eV": 0.58, "−0.3 to 0 eV": 0.41, "0 to 0.3 eV": 0.28, "0 to 1.5 eV": 0.063}, "shares_at_the_fermi_level_percent": {"Ag 4d": 41, "S 3p": 40, "F 2p": 10, "the rest": 9}, "states_at_the_fermi_level_per_eV_per_atom_of_its_element": {"Ag 4d": 0.26, "S 3p": 0.76, "F 2p": 0.13}}, "structure": {"cell": {"a": 4.708, "b": 4.871, "c": 8.86, "alpha": 105.75, "beta": 102.97, "gamma": 92.93}, "sites": [["Ag", "2i", 0.1359, 0.5286, 0.8744], ["Ag", "2i", 0.247, 0.7463, 0.4488], ["Ag", "2i", 0.4088, 0.1287, 0.2272], ["S", "2i", 0.4183, 0.6215, 0.2067], ["F", "1a", 0, 0, 0], ["F", "2i", -0.003, 0.8056, 0.6275]], "relaxed_in": "r²SCAN", "starting_structure": "a calculated one from the Alexandria database"}, "ground_state": {"method": "r²SCAN", "program": "our DFT code", "energy_above_hull_meV_per_atom": 44, "magnetic_order": "none"}, "notes_on_the_results": {"notes": ["Within 1.5 eV of the Fermi level the density of states, per eV and atom and averaged over about 0.1 eV, is highest (0.81) at −1.30 eV. Unaveraged, it is under 0.002, as in a gap or a very light band, from about +0.43 to +1.18 eV."]}, "run_times": {"this_property": ["Our DFT code, r²SCAN single point with density of states (11 atoms, 320 k-points, 1,680-point k-mesh for the density of states): 54 s on 16 vCPUs (AMD EPYC)."]}}